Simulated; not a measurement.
{"formula": "Na2Sn3Te6", "space_group": "C2/m", "property": "electric field gradients and quadrupole couplings", "method": {"name": "r²SCAN+rVV10", "program": "dft", "known_error": "In our tests on 74 crystals, 83 quadrupole couplings of various elements lay typically 10% from the measured ones, and within 25% four times in five, though small ones can be far off."}, "notes": ["The gradients are for atoms at rest. Vzz is the tensor's principal value of largest size. A coupling is the size of eQVzz/h, for the isotope's tabulated quadrupole moment Q (Stone, IAEA, INDC(NDS)-0833, 2021). A site's number counts its element's sites in the structure's order.", "Spin–orbit coupling is left out, which can move the gradients at and beside Sn and Te. In our tests it moved some heavy elements' by next to nothing, and Bi's in Bi₂Se₃ by over half."], "caution": "Some of these results are doubtful; see the notes after them.", "structure": {"cell": {"a": 7.337, "b": 12.658, "c": 7.977, "beta": 107.97}, "sites": [["Na", "4g", 0, 0.1648, 0], ["Sn", "2c", 0, 0, 0.5], ["Sn", "4h", 0, 0.3282, 0.5], ["Te", "4i", 0.2593, 0, 0.2733], ["Te", "8j", 0.2462, 0.1649, 0.7323]], "relaxed_in": "r²SCAN+rVV10", "starting_structure": "a calculated one from the Alexandria database"}, "values": {"sites": {"Na": {"Vzz_1e21_V_per_m2": -0.31, "asymmetry": 0.03, "Vzz_axis": "at 49° to its shortest bond (to Te)", "isotope": "23Na", "quadrupole_coupling_size_MHz": 0.777, "highest_NQR_line_MHz": 0.388}, "Sn1": {"Vzz_1e21_V_per_m2": -3.3, "asymmetry": 0.28}, "Sn2": {"Vzz_1e21_V_per_m2": 2.09, "asymmetry": 0.25}, "Te1": {"Vzz_1e21_V_per_m2": 5.79, "asymmetry": 0.87}, "Te2": {"Vzz_1e21_V_per_m2": -4.73, "asymmetry": 0.98}}}, "ground_state": {"method": "r²SCAN+rVV10", "program": "dft", "energy_above_hull_meV_per_atom": 34, "magnetic_order": "none"}, "notes_on_the_results": {"notes": ["At Sn1, Sn2, Te1 and Te2, a coarser mesh of k-points may change the gradient by up to a quarter, or by 0.04 × 10²¹ V/m² where it is small.", "Where the asymmetry is near 1, Vzz's sign and axis say little."]}, "run_times": {"this_property": ["r²SCAN+rVV10 single point with electric field gradients, 2 runs (11 atoms): 26 s (256 k-points) and 52 s (525 k-points) on 16 vCPUs (Intel Xeon)."]}}